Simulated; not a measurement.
{"formula": "CsTaBr6", "space_group": "F-43m", "property": "Bader charges", "method": {"name": "r²SCAN+rVV10, with Bader's analysis of the density", "program": "our DFT code", "known_error": "In our tests on over 100 crystals, our DFT code's and VASP's mean charges of an element differed by 0.01 e in the median, and by about 0.3 e at most, in perchlorates, where our DFT code's match a calculation with all the electrons."}, "notes": ["A Bader charge is not an oxidation state: in a salt it's usually smaller, and in an alloy it also counts how the atoms share the space.", "Our own script averages the atoms' charges, and gives any maximum of the density on a bond between two like atoms of a non-metal or metalloid to those atoms.", "The values leave out spin–orbit coupling.", "The remaining notes are on the crystal's structure and ground state.", "The gap of a halide in r²SCAN+rVV10 is typically 25 to 35% too narrow, by our tests.", "With spin–orbit coupling a gap in r²SCAN+rVV10 is usually too narrow, so it needn't be nearer the real one than the gap without."], "caution": "The crystal's structure or ground state is in some doubt; see the notes after the results.", "structure": {"cell": {"a": 10.579}, "sites": [["Cs", "4a", 0, 0, 0], ["Ta", "4c", 0.25, 0.25, 0.25], ["Br", "24g", 0.0117, 0.25, 0.25]], "relaxed_in": "r²SCAN+rVV10", "starting_structure": "a calculated one, made by putting other elements into a structure from the Materials Project or the Crystallography Open Database and relaxing it with the learned potential PET-OMat"}, "values": {"mean_charges_e": {"Cs": 0.86, "Ta": 2.33, "Br": -0.53}, "mean_basin_volumes_Å3": {"Cs": 36.1, "Ta": 12.1, "Br": 37.5}}, "ground_state": {"method": "r²SCAN+rVV10", "program": "our DFT code", "energy_above_hull_meV_per_atom": 31, "magnetic_order": "none"}, "notes_on_the_results": {"notes": ["The basins leave out 8% of the cell, where the density is under 0.001 electrons per bohr³.", "The remaining notes are on the crystal's structure and ground state.", "The crystal lies 31 meV per atom above another structure of this formula, one built by analogy with a form of CsTaI₆, in space group C2/c."]}, "run_times": {"this_property": ["Our DFT code, r²SCAN+rVV10 single point with Bader charges (8 atoms, 5×5×5 k-mesh): 20 s on 4 vCPUs (Intel Xeon)."]}}